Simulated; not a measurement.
{"material": "amorphous SiO₂/largely crystalline HfO₂ with an oxide layer of 50% Dy and 50% Zr, at 3.6×10¹⁴ cations/cm²", "family": "thinner and thicker dipole layers between amorphous silica and largely crystalline hafnia", "design": {"dopant": "Dy", "codopant": "Zr", "share": 50, "cations": 4}, "added_cations_1e14_per_cm2": {"Dy": 1.81, "Zr": 1.81}, "method": "Learned potentials made this structure. NEP89 quenched the two films, and PET-MAD relaxed them, and then, with every mass set to 25 u, melted the middle of the stack at 5000 K, held it at 3200 K for 4.5 ps, cooled it to 1400 K in 9 ps and then to 100 K, and relaxed it. r²SCAN in our DFT code at 500 eV (PAW, Γ point, dipole correction) then relaxed it for up to 12 steps, towards 0.12 eV/Å. Atoms tagged 0 stayed where the potentials put them, and those tagged 2 moved as one body. The undoped stacks' and crystalline oxides' values were calculated beforehand in our DFT code, with the same PAW files. A threshold shift is the vacuum step of a blank, which is the same stack with a layer of HfO₂, less this stack's. The learned potential is poor for open 4f shells, so it melted Y in place of Dy, and only the DFT relaxation tells the two apart. There Dy is trivalent, with its 4f electrons held in the core, so their levels are left out of the gap. The blank's layer has as many cations as this one. What HSE06 adds to the blank is taken from a blank with eight. No cell was tested for whether bonds still join the silica to the hafnia.", "check_against_measurements": "At this dose the method failed its check. With La, Al and Y, mean shifts from the blank were 0.165 V off, where predicting no shift gives 0.166, though the three came out in the measured order. From the stack with no layer, which wasn't the check's zero, they were 0.05 V off. The measured values were interpolated or scaled from other doses, and the other elements and quantities are unchecked at this one. Measured with Dy alone, in other stacks: about −0.25 V from a 1 nm cap, of which an unknown share reached the interface (Van Elshocht et al., Journal of Vacuum Science and Technology B 27, 209, 2009). No measured shift was compared for Zr.", "limits": "There is no silicon channel, gate metal or fixed charge, and the layer was put at the interface by hand. The potentials have no explicit long-range electrostatics. PET-MAD's energies favour large dipoles more than r²SCAN's do, so it probably exaggerates differences between layers. The slab's free faces can set its gap. The melt's height is fixed by an assumed volume for each oxide, which the added thickness mostly repeats.", "note": "This is one small glass. Its step scatters from glass to glass by 0.6 to 1.2 V, depending on the layer, so only the mean of many is a prediction. A state's shares are as our DFT code divides it among the atoms, and another division would give other shares.", "caution": "Some of these results are doubtful; see the notes after them.", "zero_of_the_shifts": "The blank only adds HfO₂ to HfO₂, which should shift nothing, yet its vacuum step lies 0.21 ± 0.05 V from that of the stack with no layer, for an unknown cause. So the zero of these shifts is unsure by about that much, and those from the blank were mostly more negative than the measured ones. This layer's mean shift is negative from the blank and positive from the stack with no layer, so the calculation doesn't show which way it moves a threshold.", "threshold_shift_of_all_cells_V": {"mean": -0.064, "standard_error": 0.065, "cells": 128, "mean_from_the_stack_with_no_layer": 0.15}, "r2SCAN": {"vacuum_step_hafnia_less_silica_eV": -1.815, "slab_gap_eV": 4.149, "highest_filled_state_shares": {"Si": 0.01, "O": 0.94, "Hf": 0.02, "Zr": 0.03, "Dy": 0.0}, "lowest_empty_state_shares": {"Si": 0.0, "O": 0.39, "Hf": 0.61, "Zr": 0.0, "Dy": 0.0}, "threshold_shift_V": 0.748, "largest_force_left_eV_per_angstrom": 0.102, "dopants": {"Dy": {"effective_coordination_number": 4.59, "oxygen_bond_angstrom": 2.243, "share_of_its_oxygens_on_Si": 0.4, "share_of_its_oxygens_on_Hf": 0.6}, "Zr": {"effective_coordination_number": 4.73, "oxygen_bond_angstrom": 2.058, "share_of_its_oxygens_on_Si": 0.5, "share_of_its_oxygens_on_Hf": 0.5}}, "Si_O_Si_bridges": 43, "oxygens_on_one_Si": 10, "O_O_bonds": 0}, "structure_from_the_learned_potentials": {"cell_angstrom": [10.5, 10.5, 28.0], "elements": "Si Si Si O O Si O Si O O O O O Si O Si O Si O O O Si O O Si O O O O O Si Si Si O Si Si O Si O O O O Si O Si O O O O O Si Si O O O Si Si O O O Si O O Si O O O O O O O O Hf O O O Hf O O O O O O O O O O O Hf Hf O O O O Hf O Hf Hf Hf Hf Hf O O O O Hf O Hf O Hf Hf O O O O Hf O O Hf O Hf Hf Hf O O Hf Hf O Hf Hf O O O O Hf O O O O O O O O O O O Zr O O O O Zr O Dy Dy", "tags": "10000010011110101010001000001111110011000001101000111111111011110110100012221221221222211111122111212121121212221121112221122111221221211122122111111111111", "positions_angstrom": [[3.2, 5.103, 11.24], [4.351, 6.326, 8.907], [2.448, 8.462, 8.058], [2.838, 4.144, 6.218], [7.627, 9.33, 5.36], [5.653, 1.527, 7.808], [5.286, 0.602, 9.052], [7.677, 0.293, 6.055], [6.146, 0.677, 6.488], [5.158, 7.854, 15.257], [8.61, 7.716, 12.501], [3.943, 6.304, 10.462], [6.003, 7.814, 12.037], [7.079, 5.138, 6.161], [0.188, 9.037, 13.885], [1.261, 4.443, 6.468], [2.011, 4.464, 10.384], [0.442, 7.311, 6.409], [4.3, 9.536, 10.955], [1.574, 8.473, 6.675], [0.241, 3.421, 5.667], [9.214, 2.897, 5.983], [1.178, 4.538, 14.36], [8.537, 1.519, 5.324], [8.112, 7.9, 5.991], [5.745, 7.101, 8.749], [7.882, 7.853, 7.611], [10.353, 6.924, 7.86], [10.015, 3.951, 10.701], [0.213, 6.499, 13.417], [0.096, 7.628, 9.336], [9.03, 10.15, 10.626], [7.483, 7.937, 11.344], [0.177, 6.259, 10.171], [7.291, 6.694, 8.601], [4.309, 4.074, 6.897], [7.534, 9.485, 10.846], [9.72, 7.801, 13.696], [3.362, 9.729, 8.406], [4.557, 2.524, 7.209], [8.149, 4.062, 5.599], [8.451, 0.153, 7.473], [8.473, 1.536, 8.341], [9.695, 8.846, 9.868], [3.955, 0.021, 9.712], [7.405, 5.312, 7.752], [1.533, 8.346, 9.365], [3.285, 7.091, 7.973], [7.002, 2.208, 8.411], [9.685, 7.836, 5.556], [4.871, 8.956, 12.352], [1.747, 6.003, 13.915], [7.796, 6.831, 10.152], [4.874, 1.543, 12.119], [3.982, 1.272, 14.614], [3.622, 8.21, 14.921], [5.281, 1.141, 13.612], [9.013, 1.017, 9.759], [10.216, 2.5, 13.423], [4.376, 4.826, 8.331], [3.588, 2.297, 11.503], [4.187, 3.82, 11.34], [9.653, 0.07, 12.018], [0.565, 4.708, 9.712], [0.984, 4.418, 8.088], [3.14, 1.342, 10.242], [3.624, 8.535, 13.286], [9.368, 2.627, 7.581], [10.458, 9.749, 17.09], [7.318, 6.586, 5.426], [1.026, 5.926, 5.83], [5.529, 4.662, 5.971], [9.331, 1.058, 17.119], [3.87, 6.254, 20.853], [6.357, 1.007, 22.612], [3.87, 9.753, 20.855], [6.545, 2.71, 18.489], [6.399, 6.254, 20.656], [1.152, 6.25, 20.677], [5.138, 4.436, 18.991], [6.356, 4.505, 22.61], [3.557, 1.0, 22.673], [5.274, 1.023, 19.062], [8.796, 8.001, 22.676], [1.111, 4.5, 22.633], [6.357, 8.01, 22.606], [9.126, 2.747, 20.861], [10.414, 2.813, 17.105], [6.385, 9.857, 18.528], [1.319, 9.638, 18.585], [5.61, 7.965, 18.915], [0.042, 4.461, 19.072], [2.381, 7.961, 18.391], [6.398, 9.761, 20.652], [2.408, 6.251, 22.256], [5.577, 10.284, 16.72], [1.373, 6.285, 18.595], [9.182, 4.568, 17.578], [10.244, 0.998, 21.156], [10.201, 0.517, 13.9], [7.649, 9.752, 22.24], [2.534, 0.701, 18.268], [1.153, 9.752, 20.675], [7.913, 3.164, 16.72], [5.227, 2.577, 16.948], [2.408, 2.749, 22.256], [7.718, 4.401, 18.944], [10.241, 4.498, 21.158], [8.133, 6.39, 17.515], [7.649, 6.251, 22.243], [2.408, 9.751, 22.257], [9.126, 9.749, 20.859], [10.348, 7.949, 19.014], [2.477, 4.644, 18.218], [6.401, 2.75, 20.653], [1.41, 2.652, 18.434], [2.64, 2.601, 16.727], [7.804, 9.036, 17.331], [7.649, 2.748, 22.242], [3.556, 8.001, 22.672], [4.988, 4.503, 21.137], [4.051, 4.205, 16.925], [6.38, 6.066, 18.477], [1.154, 2.745, 20.674], [3.872, 2.752, 20.857], [9.446, 7.901, 17.068], [3.794, 0.702, 16.596], [3.924, 4.062, 14.96], [4.987, 8.005, 21.134], [4.989, 1.003, 21.136], [5.732, 5.357, 16.684], [1.112, 8.002, 22.633], [8.795, 4.498, 22.674], [0.111, 6.145, 17.007], [10.242, 8.001, 21.158], [7.787, 1.027, 18.39], [0.067, 1.04, 18.978], [8.751, 0.416, 15.29], [1.113, 1.002, 22.633], [8.799, 0.997, 22.675], [2.498, 6.956, 14.988], [9.126, 6.25, 20.864], [3.555, 4.502, 22.671], [8.209, 4.586, 13.67], [5.707, 10.032, 13.372], [3.123, 9.437, 15.875], [9.875, 4.245, 12.788], [8.815, 7.76, 15.082], [6.508, 1.92, 14.213], [2.675, 5.761, 12.617], [1.228, 1.086, 15.057], [2.223, 2.729, 14.513], [2.396, 2.402, 12.564], [6.848, 9.146, 15.268], [6.619, 3.871, 14.999]]}, "structure_after_r2SCAN": {"cell_angstrom": [10.5, 10.5, 28.0], "elements": "Si Si Si O O Si O Si O O O O O Si O Si O Si O O O Si O O Si O O O O O Si Si Si O Si Si O Si O O O O Si O Si O O O O O Si Si O O O Si Si O O O Si O O Si O O O O O O O O Hf O O O Hf O O O O O O O O O O O Hf Hf O O O O Hf O Hf Hf Hf Hf Hf O O O O Hf O Hf O Hf Hf O O O O Hf O O Hf O Hf Hf Hf O O Hf Hf O Hf Hf O O O O Hf O O O O O O O O O O O Zr O O O O Zr O Dy Dy", "tags": "10000010011110101010001000001111110011000001101000111111111011110110100012221221221222211111122111212121121212221121112221122111221221211122122111111111111", "positions_angstrom": [[3.354, 4.864, 11.148], [4.351, 6.326, 8.907], [2.448, 8.462, 8.058], [2.838, 4.144, 6.218], [7.627, 9.33, 5.36], [5.653, 1.527, 7.808], [5.359, 0.526, 9.028], [7.677, 0.293, 6.055], [6.146, 0.677, 6.488], [5.332, 7.269, 14.966], [8.638, 7.417, 12.479], [3.974, 6.194, 10.466], [6.058, 7.471, 11.914], [7.079, 5.138, 6.161], [0.404, 8.531, 13.519], [1.261, 4.443, 6.468], [2.1, 4.326, 10.333], [0.442, 7.311, 6.409], [4.392, 9.312, 10.878], [1.574, 8.473, 6.675], [0.241, 3.421, 5.667], [9.214, 2.897, 5.983], [1.323, 4.08, 14.321], [8.537, 1.519, 5.324], [8.112, 7.9, 5.991], [5.745, 7.101, 8.749], [7.882, 7.853, 7.611], [10.353, 6.924, 7.86], [10.154, 3.767, 10.691], [0.391, 5.971, 13.188], [0.138, 7.543, 9.339], [9.006, 10.021, 10.554], [7.547, 7.722, 11.307], [0.246, 6.163, 10.16], [7.291, 6.694, 8.601], [4.309, 4.074, 6.897], [7.556, 9.29, 10.872], [9.928, 7.295, 13.482], [3.362, 9.729, 8.406], [4.557, 2.524, 7.209], [8.149, 4.062, 5.599], [8.451, 0.153, 7.473], [8.473, 1.536, 8.341], [9.679, 8.744, 9.787], [4.059, -0.111, 9.702], [7.405, 5.312, 7.752], [1.553, 8.306, 9.378], [3.285, 7.091, 7.973], [7.002, 2.208, 8.411], [9.685, 7.836, 5.556], [4.922, 8.602, 12.237], [1.908, 5.513, 13.836], [7.885, 6.678, 10.097], [5.055, 1.302, 12.077], [4.151, 0.728, 14.519], [3.784, 7.686, 14.772], [5.443, 0.708, 13.517], [8.937, 0.939, 9.766], [10.58, 2.026, 13.511], [4.376, 4.826, 8.331], [3.786, 2.096, 11.474], [4.358, 3.589, 11.142], [9.714, -0.127, 11.917], [0.641, 4.618, 9.714], [0.984, 4.418, 8.088], [3.228, 1.167, 10.256], [3.688, 8.147, 13.169], [9.368, 2.627, 7.581], [10.764, 8.899, 16.888], [7.318, 6.586, 5.426], [1.026, 5.926, 5.83], [5.529, 4.662, 5.971], [9.622, 0.16, 16.982], [4.177, 5.389, 20.647], [6.664, 0.143, 22.406], [4.177, 8.889, 20.649], [6.83, 1.908, 18.279], [6.706, 5.39, 20.45], [1.459, 5.385, 20.47], [5.448, 3.597, 18.804], [6.663, 3.64, 22.404], [3.865, 0.135, 22.467], [5.526, 0.194, 18.828], [9.104, 7.137, 22.47], [1.419, 3.636, 22.427], [6.664, 7.146, 22.4], [9.434, 1.882, 20.655], [10.622, 1.959, 16.943], [6.643, 9.038, 18.294], [1.669, 8.812, 18.352], [5.896, 7.137, 18.72], [0.318, 3.611, 18.874], [2.692, 7.117, 18.2], [6.706, 8.896, 20.446], [2.716, 5.386, 22.05], [5.889, 9.56, 16.49], [1.631, 5.482, 18.402], [9.44, 3.751, 17.389], [10.551, 0.134, 20.95], [10.4, -0.018, 13.769], [7.957, 8.887, 22.034], [2.81, -0.055, 18.147], [1.461, 8.887, 20.469], [8.095, 2.464, 16.536], [5.465, 1.843, 16.768], [2.716, 1.885, 22.05], [8.018, 3.584, 18.784], [10.548, 3.634, 20.952], [8.385, 5.577, 17.302], [7.957, 5.387, 22.037], [2.716, 8.886, 22.05], [9.433, 8.885, 20.653], [10.653, 7.119, 18.815], [2.746, 3.85, 18.146], [6.708, 1.885, 20.447], [1.636, 1.846, 18.284], [2.858, 1.872, 16.624], [8.079, 8.255, 17.118], [7.956, 1.883, 22.036], [3.864, 7.136, 22.466], [5.295, 3.639, 20.931], [4.276, 3.47, 16.827], [6.67, 5.258, 18.299], [1.461, 1.88, 20.468], [4.179, 1.888, 20.651], [9.705, 7.083, 16.885], [4.111, 0.08, 16.496], [3.991, 3.476, 14.905], [5.294, 7.14, 20.928], [5.296, 0.139, 20.93], [5.915, 4.676, 16.534], [1.42, 7.138, 22.427], [9.103, 3.633, 22.468], [0.362, 5.325, 16.824], [10.55, 7.137, 20.952], [8.051, 0.216, 18.204], [0.344, 0.169, 18.794], [8.964, -0.304, 15.138], [1.42, 0.138, 22.427], [9.106, 0.133, 22.469], [2.6, 6.506, 14.9], [9.434, 5.386, 20.658], [3.863, 3.638, 22.465], [8.476, 4.081, 13.669], [5.819, 9.608, 13.245], [3.349, 8.832, 15.847], [10.126, 3.754, 12.775], [9.156, 7.131, 14.918], [6.73, 1.397, 14.1], [2.933, 5.325, 12.625], [1.462, 0.385, 14.912], [2.289, 2.165, 14.472], [2.605, 2.207, 12.534], [7.099, 8.483, 15.004], [6.863, 3.32, 14.893]]}, "notes_on_the_results": {"known_limit": "Where our DFT code holds a lanthanide's 4f shell in the core, it uses pslibrary's PAW files with an added f projector. That projector was set by agreement with VASP, so a repeat in VASP isn't wholly independent. "}, "run_times": ["melt and quench of 2 cells with the learned potential PET-MAD, 64 runs (155 atoms): 1,913 to 5,503 s each on 4 vCPUs (AMD EPYC, Intel Xeon).", "r²SCAN relaxation in our DFT code, 128 runs (155 atoms): 96 to 713 s each on 16 vCPUs (AMD EPYC, Intel Xeon).", "HSE06 single point in our DFT code, 4 runs (155 atoms): 552 to 812 s each on 16 vCPUs (AMD EPYC)."]}